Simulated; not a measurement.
{"material": "amorphous Fe₇₆Ta₁₃W₁₁", "nominal_atomic_percent": {"Fe": 76.0, "Ta": 13.0, "W": 11.0}, "how_its_cells_were_made": "The learned potential PET-OMat-S 1.0 cooled 4 melts of about 100 atoms (starting temperature 1800 to 2100 K) at 14 to 47 K/ps, with its pressure corrected to DFT's, to 45% of their starting temperature, and then to 300 K in a few ps. VASP, in r²SCAN at one k-point, with collinear spin from a ferromagnetic start, then relaxed each glass's atoms and volume at 0 K. So fast a quench leaves more disorder than a real glass has, and the composition may really crystallise or unmix.", "cell": "Number 1 of 4. One cell's values scatter about the glass's.", "atoms_in_the_cell": {"Fe": 74, "Ta": 12, "W": 11}, "structure": {"method": "A learned potential's quench, relaxed in r²SCAN by VASP.", "cubic_cell_side_angstrom": 10.806, "positions_angstrom": {"Fe": [[9.19, 4.94, 10.16], [0.49, 3.26, 10.41], [2.03, 10.12, 8.33], [10.31, 7.22, 9.09], [5.99, 7.25, 8.02], [6.63, 5.92, 9.98], [4.55, 8.14, 1.41], [10.54, 2.12, 2.22], [8.33, 0.88, 2.12], [4.93, 2.3, 5.1], [1.9, 1.78, 1.0], [3.04, 8.28, 3.77], [2.32, 4.59, 8.96], [4.85, 6.76, 3.63], [0.34, 1.01, 8.62], [0.04, 2.79, 4.91], [8.79, 0.13, 8.52], [7.18, 7.69, 4.1], [6.8, 7.55, 1.78], [1.24, 9.68, 4.2], [8.3, 8.39, 8.6], [2.57, 9.23, 6.16], [9.59, 8.21, 4.59], [2.95, 4.02, 0.49], [8.82, 2.89, 0.76], [6.7, 5.34, 3.42], [8.4, 5.78, 5.22], [7.27, 1.17, 10.42], [7.76, 5.09, 1.28], [3.97, 8.57, 8.14], [10.56, 9.51, 9.32], [8.9, 6.46, 2.89], [9.7, 1.41, 6.61], [0.45, 10.48, 2.03], [1.56, 1.32, 3.54], [5.26, 9.29, 3.36], [6.77, 3.78, 5.21], [4.15, 5.67, 7.81], [8.15, 10.29, 6.23], [3.69, 2.18, 2.71], [6.14, 6.19, 5.88], [9.02, 3.75, 6.35], [0.93, 2.93, 7.38], [5.69, 0.89, 3.17], [6.86, 3.53, 10.28], [6.17, 8.28, 10.27], [2.47, 5.77, 4.17], [2.26, 8.47, 1.34], [7.8, 7.94, 6.39], [4.6, 4.05, 9.57], [8.25, 9.71, 10.72], [10.16, 4.86, 1.54], [4.38, 4.71, 5.55], [10.03, 6.8, 6.66], [7.5, 10.05, 3.83], [1.53, 10.59, 10.69], [3.0, 6.22, 1.9], [5.45, 1.85, 8.95], [1.12, 7.44, 5.32], [3.55, 6.98, 5.97], [10.76, 8.6, 0.64], [1.89, 8.4, 9.91], [3.64, 3.12, 7.3], [4.67, 2.01, 0.48], [2.51, 3.24, 4.94], [10.78, 5.33, 4.68], [3.6, 0.12, 4.58], [8.14, 5.86, 8.05], [1.92, 5.06, 6.45], [4.24, 4.34, 3.25], [7.75, 1.69, 4.67], [9.05, 9.08, 2.29], [7.13, 1.77, 7.14], [5.98, 0.26, 5.52]], "Ta": [[4.08, 10.25, 10.19], [6.36, 10.09, 8.32], [0.55, 7.2, 2.73], [10.69, 4.92, 8.2], [1.06, 6.04, 0.0], [5.28, 8.77, 5.79], [1.63, 0.9, 6.19], [10.58, 9.45, 6.83], [8.88, 3.71, 3.44], [9.96, 0.27, 4.28], [3.9, 6.76, 10.14], [1.43, 4.01, 2.58]], "W": [[6.31, 4.14, 7.68], [8.98, 2.69, 8.88], [6.54, 2.88, 2.12], [2.71, 1.92, 9.3], [5.24, 5.03, 1.12], [1.75, 7.2, 7.89], [6.15, 10.32, 1.18], [9.96, 0.78, 0.03], [4.12, 0.37, 7.27], [8.78, 7.22, 0.21], [3.33, 10.61, 2.06]]}}, "density": {"method": "The volume that VASP's r²SCAN gave after the learned potential's quench.", "known_error": "Against 31 measured amorphous metals it was 3% high on average, and its root-mean-square error in a change was 9%.", "g_per_cm3": 11.0}}